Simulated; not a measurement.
{"formula": "BeSe", "space_group": "P6_3mc", "property": "point defect", "of": {"defect": "O on Se's site"}, "method": {"name": "r²SCAN supercell at one k-point, searched from several starting structures in PBEsol, corrected for its size, and set against HSE06's band edges", "program": "VASP 6.6.1, with our DFT code for the band edges and the permittivity, and pydefect 0.10.1 for the correction"}, "notes": ["Charges from +2 to −2 were calculated, in a supercell of 56 atoms whose images lie 9.6 Å apart. There, at one mean-value k-point, away from Γ, VASP relaxed 19 defect structures with PBEsol, and then, with r²SCAN, the best at each charge that the defect held. A relaxation stops, often at its first step in the second functional, once it is predicted to gain under 4 meV more in the first or 8 meV in the second, and that gain is counted. One that runs out of steps may have up to 50 meV left. The size correction (after Kumagai and Oba) uses a static permittivity of 7.3 to 7.7 by axis.", "O₂ is taken as no richer than at 1000 K and 1 bar, and all else is at 0 K.", "An electron that might trap itself beside it wasn't sought. Only the nearest neighbours are listed, so longer bonds may be left out. HSE06 often makes so wide a gap too narrow, by a few tenths of an eV or, in the widest, by over 2 eV, so levels may lie further from one edge or both than is given, and one just inside the true gap may be missed. The edges' error also passes into the formation energies of charged states, and of those with a shallow or localised carrier.", "The remaining notes are on the crystal's structure and ground state.", "The gap in r²SCAN is typically 20 to 30% too narrow, by our tests."], "values": {"host_band_gap_eV": 4.12, "stable_charges": [0, -2], "transition_levels": [{"charges": "0/-2", "above_valence_band_eV": 3.24, "below_conduction_band_eV": 0.88}], "formation_energy_with_fermi_level_at_valence_band_top_eV": {"0": 2.15, "-1": 5.68, "-2": 8.62}, "formation_energy_with_fermi_level_in_mid_gap_eV": 2.15, "growth_for_these_energies": {"favours_the_defect": "most", "chemical_potentials_from_elements_at_0_K_eV": {"O": -4.09, "Se": 0.0}, "in_equilibrium_with": ["solid BeO from the Materials Project"]}, "capture_of_a_carrier": {"charge_before": -2, "captures": "hole", "zero_phonon_line_eV": 2.94, "relaxation_energy_eV": 1.05, "mean_phonon_energy_meV": null, "huang_rhys_factor": null, "classical_barrier_to_nonradiative_capture_eV": null, "emission_peak_if_radiative_eV": 1.89, "emission_width_at_300_K_eV": 0.62}}, "structure": {"cell": {"a": 3.64, "c": 6.004}, "sites": [["Be", "2b", "1/3", "2/3", 0], ["Se", "2b", "1/3", "2/3", 0.3738]], "relaxed_in": "r²SCAN", "starting_structure": "a calculated one from the Alexandria database"}, "ground_state": {"method": "r²SCAN", "program": "our DFT code", "energy_above_hull_meV_per_atom": 7, "magnetic_order": "none"}, "notes_on_the_results": {"notes": ["Aligned by the mean electrostatic potential, HSE06's valence-band top lies 0.32 eV below r²SCAN's, and its conduction-band bottom 0.09 eV above r²SCAN's, whose gap is 3.71 eV with the supercell's settings. Unless it is said below, a deep level stays put while those edges move, so its depth changes by that edge's shift.", "The level (0/−2) takes more than one electron at once (negative U), and there the charge −1 lies 0.30 eV higher.", "At a charge of 0, it has 3 Be at 1.62 Å, where Se had 4 Be at 2.24 Å (of which 1 Be is now 3.34 Å away), and lies 0.5 Å off the site. At a charge of −2, it has 3 Be at 1.47 to 1.58 Å, where Se had 4 Be at 2.24 Å (of which 1 Be is now 3.16 Å away), and lies 0.9 Å off the site, and one Be atom has moved 2.0 Å towards the defect's site.", "At a charge of −2 the defect can capture a hole from the valence-band top, which frees 2.94 eV. The atoms then rearrange, by 6.2 amu^½ Å in mass-weighted distance, and give 1.05 eV to phonons, so the emission peaks at 1.89 eV. Of that relaxation, 0.06 eV is the correction for the cell's size, mostly for the ions' polarisation beyond it. The motion and its forces are only those within the cell. An atom moves by 1.5 Å or more, so that distance is too long if a like site lies nearer. By the forces that set off that motion, the phonons' mean energy is 47 meV, and so the Huang–Rhys factor is 22. That makes the band 0.52 eV wide at half its height in the cold, and 0.62 eV at 300 K. The two states' parabolas cross 0.86 eV up, which is the classical barrier to capture without light. Any error in HSE06's gap passes into these energies. This capture is at the level (−1/−2), 2.94 eV above the valence-band top and 1.18 eV below the conduction-band bottom. That isn't among the levels above, since the state at a charge of −1 misses being stable by 0.30 eV where it comes nearest. In that state, with one unpaired electron and 55% of the atoms' spin on one Be, it has 3 Be at 1.60 to 1.63 Å, where Se had 4 Be at 2.24 Å (of which 1 Be is now 2.99 Å away), and lies 0.6 Å off the site. One pair of parabolas doesn't describe so long a move, so the phonons' energy, the Huang–Rhys factor and the barrier can't be trusted. In our tests in GaN, this method's emission peaks were 0.15 to 0.9 eV too low.", "The remaining notes are on the crystal's structure and ground state.", "The crystal lies 7 meV per atom above another structure of this formula, one from the Materials Project in space group F-43m."], "on_the_method": {"known_error": "This sort of defect wasn't checked systematically, but donors' levels deeper than 0.1 eV were 0.4 eV from measured ones on average, and anion vacancies' 0.6 eV; formation energies were 0.5 eV off for Schottky and Frenkel pairs, nearly all in halides, and a like calculation of neutral oxygen vacancies was 0.8 eV off."}}, "run_times": {"this_property": ["Our DFT code, r²SCAN single point (4 atoms, 196 k-points): 4 s on 4 vCPUs (Intel Xeon).", "Our DFT code, HSE06 single point with band energies (4 atoms, 75 k-points, bands at 4 k-points): 7 s on 16 vCPUs (AMD EPYC).", "Our DFT code, r²SCAN single point with band energies (4 atoms, 320 k-points, bands at 4 k-points): 4 s on 4 vCPUs (Intel Xeon).", "Our DFT code, r²SCAN DFPT Γ-point phonons, permittivity and Born charges with their ground state (4 atoms, 196 k-points, further k-points of its own for the field's response): 19 s on 4 vCPUs (AMD EPYC).", "pydefect, finite-size charge corrections, 19 runs: 2 to 3 s each on 4 vCPUs (Intel Xeon), summing to 43 s.", "Its runs, timed or not, include those on the perfect crystal, and any on an element, but not those behind its hull of competing phases."]}}